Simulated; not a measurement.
{"formula": "Ca2VIr3", "space_group": "P6_3/mmc", "property": "phonon-limited electrical resistivity", "method": {"name": "An attempt at harmonic phonons and their coupling to the electrons by linear response in PBEsol, with spin–orbit coupling, and then at the Boltzmann equation, whose result our own script scales to the converged plasma energy", "program": "dft"}, "notes": ["Spin fluctuations are left out, and if they are strong here they would add to the resistivity.", "The second relaxation has no spin–orbit coupling.", "It's in PBEsol since we don't run r²SCAN's linear response with spin–orbit coupling."], "caution": "Some of these results are doubtful; see the notes after them.", "values": {"resistivity_300K_microohm_cm": null}, "structure": {"cell": {"a": 5.537, "c": 7.915}, "sites": [["Ca", "4f", "1/3", "2/3", 0.0687], ["V", "2a", 0, 0, 0], ["Ir", "6h", 0.8303, 0.6606, 0.25]], "relaxed_in": "r²SCAN", "starting_structure": "a guess, made by putting other elements into another crystal's structure, and relaxing or resizing it with learned potentials"}, "ground_state": {"method": "r²SCAN", "program": "dft", "energy_above_hull_meV_per_atom": 0, "magnetic_order": "none"}, "notes_on_the_results": {"notes": ["No value is given. Its Fermi surface has features that are too fine for the mesh. There were 2 runs, in which the phonons' mesh, the k-points and the Fermi surface's mesh stood for supercells of the following widths. At 16, 32 and 95 Å, the Fermi surface wasn't well resolved, and λ was 0.47. At 16, 32 and 126 Å, the same happened. No larger mesh was tried, by our limits on a calculation's memory and time.", "The run's numbers follow all the same. They may be far off.", "The DFT code relaxed the crystal again in PBEsol, where its volume is 2.0% smaller. Linear response gave its harmonic phonons and their coupling to the electrons, with spin–orbit coupling, on a mesh that stands for a supercell 16 Å wide. The electrons' smearing of 0.4 eV, with which the phonons were calculated, can hide a weak charge-density wave. For the sums over the Fermi surface, the phonons and their coupling were interpolated onto a much denser mesh.", "By the Boltzmann equation, phonons give a perfect crystal 60.9 μΩ cm at 300 K, as the inverse of its mean conductivity. It is 67.8 in the plane of a and b, and 50.6 along c.", "Carriers, in PBEsol: a plasma energy of 2.81 eV, 0.67 states per eV per atom at the Fermi level, and a root mean square speed of 0.28 × 10⁶ m/s. The plasma energy is a root mean square over directions. It is 2.63 in the plane of a and b, and 3.14 along c.", "Scattering: λ = 0.47, and λ_tr = 0.49 with each collision counted by how much it turns the current. Half of λ_tr comes from phonons under 15.4 meV. The lifetime, by Drude's formula, is 10.2 fs.", "In μΩ cm, the resistivity is 1207 λ_tr over the square of the plasma energy in eV, times 0.96 for how fully 300 K excites the phonons, and times 0.84 for the rest: the current favours the states that scatter least, and the bands change within kT of the Fermi level. With only the temperature and the phonons' excitation changed, as in Ziman's formula, it rises by 0.360% per K at 300 K, and falls to 9.80 μΩ cm at 77 K, where that formula errs high. Half of the resistivity at 77 K comes from phonons under 13.7 meV.", "The mean free path, weighted by the current, is 4.01 nm. A square wire 8 nm wide along c, the best of three directions at right angles, would have 59.6 μΩ cm, if its walls scatter every electron diffusely. Wires in other directions may differ: in our two tests on cubic metals, they gave up to 7% more in NiAl, and about twice as much in ReO₃.", "By Drude's formula, the resistivity is scaled from the plasma energy on the Fermi surface's mesh to the converged one. The mean free path isn't scaled, and its change with the mesh isn't given. With an eighth of the points on the mesh for the Fermi surface, the resistivity comes out within 1%, and the wire's differs by 1%. The density of states on the mesh for the Fermi surface is 11% above the converged one, so λ is probably about as much too high. The figure that is given for the states at the Fermi level is the converged one, and not the mesh's. These numbers are from the run at 16, 32 and 126 Å. At q = (0.5, 0, 0) and q = (0.5, 0, 0.5) in the reciprocal axes of the cell that is given, where a distortion would double the primitive cell, the phonons are merely interpolated, so an instability there could be missed."], "on_the_method": {"known_error": "In our tests on 16 heavy metals it gave 0.6 to 1.3 times the measured resistivities, and typically 0.85 times. Those runs had passed the checks that this one failed."}}, "run_times": {"this_property": ["PBEsol single point, 2 runs (12 atoms): 5 s (48 k-points) and 12 s (567 k-points) on 4 vCPUs (Intel Xeon).", "PBEsol relaxation (12 atoms, 245 k-points, 7 steps): 18 s on 4 vCPUs (Intel Xeon).", "PBEsol+SOC DFPT electron–phonon coupling with its ground state, Boltzmann resistivity and Eliashberg equations, 2 runs (12 atoms, 144 k-points, 18-point q-mesh): 36 min (3,888-point fine k- and q-mesh) and 47 min (9,216-point fine k- and q-mesh) on 60 vCPUs (Intel Xeon).", "Together these used 84 vCPU-hours."]}}